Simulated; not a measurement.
{"property": "capture of carriers at a defect's level", "host": "germanium", "formula": "Ge", "space_group": "Fd-3m", "defect": "Ga on a site of Ge next to a vacancy of Ge", "symbol": "Ga_Ge–v_Ge", "level": "(-1/-2)", "series": ["Capture at the levels of Ga_Ge–v_Ge in germanium", "Capture at the (-1/-2) level of Ga_Ge in germanium, alone and with a neighbouring defect", "Capture at the (-1/-2) level of v_Ge in germanium, alone and with a neighbouring defect"], "method": "Every value is calculated by DFT, and not measured, in our plane-wave PAW DFT code. Each is under its method's name: the screened hybrid HSE06; DD-r²SCAN, which is r²SCAN with a share of 1/ε∞ = 0.065 of unscreened exact exchange; the middle-range hybrid HISS; or plain r²SCAN, whose gap is too narrow. The cell has 216 sites, on the measured lattice (at 298 K, doi:10.1107/S0021889875010965), with a shifted 2×2×2 k-mesh and smooth cutoffs centred on 360 eV (HSE06 and HISS) and 390 eV (DD-r²SCAN and r²SCAN). The defect's runs and the band edges take large frozen cores for Ge. Each charge's start came from a search of many sites, shapes and spins in r²SCAN and HSE06, on an earlier build. HSE06 relaxed those starts. To find two states that a downhill path joins, one charge's structure is then given the other charge and relaxed. Each method relaxed both states at those spins, and followed each along the line through the minima, with closed shells kept unpolarised. Lower electronic states were searched for at both minima's structures, and not at the other points. The points take a looser SCF tolerance than the default, which moved a test's energy by under 0.2 meV. Where the carrier leaves its orbital on the defect, the difference of the two curves is extended as a straight line. Levels have Kumagai and Oba's correction (Phys. Rev. B 89, 195205), and count from that method's own band edges. Cross-sections follow Alkauskas, Yan and Van de Walle (Phys. Rev. B 90, 075202), on each method's anharmonic curves. All take HSE06's electron–phonon coupling with the bands within 26 meV of the edge, uncorrected for the cell's charge, and a point charge's Sommerfeld factor at HSE06's harmonic mean mass. That analysis is by our own code. There is no spin–orbit coupling, dispersion term, vibrational entropy or narrowing of the gap by vibrations.", "lab_check": {"result": "This kind missed most of the marks that were set before it was compared with measurements. Only its levels passed. The figures are HSE06's, mostly for Si, Ge and GaN, and no gate oxide or silicon nitride was checked.", "levels": "Passed in HSE06 and DD-r²SCAN, and missed in the other two. 55 of 57 were found, and missed by 0.13 eV on average (10% of the gap), and by up to 0.67. DD-r²SCAN's missed by 0.13, HISS's by 0.18 and r²SCAN's by 0.28. Differences within a host missed by 0.14 eV, which is 90% of their mean size, though those over 0.2 eV had the right sign in 93% of pairs. The only three in oxides (Ga₂O₃ and ZnO) were all about 0.4 eV too shallow (34 to 71% of their depth). HSE06's gaps of GaN and AlN are 8% too narrow, and the other hybrids' 5 to 16% too wide. Oxides' gaps may be further off.", "relaxation_energies": "Missed. 20 were too large by 0.17 eV on average (53% of the measured mean), as an offset and not a factor, and the other hybrids' were larger still. In GaN about 0.07 eV of that comes from how the measured ones are defined. Changes within a host were good to 28%, and those over 0.1 eV had the right sign in 96% of pairs. Ten phonon energies were 37% too low, largely as they leave out the ions beyond the cell.", "light": "Missed. All 16 energies were too low, by 0.45 eV on average (17%; DD-r²SCAN's missed by 12% and HISS's by 11%) and by up to 1.3 in ZnO, though changes over 0.2 eV within a host all had the right sign. Ten widths in GaN were within 11% on average, but their order was unreliable.", "cross_sections": "Missed badly. 30 of 44 got a value. The 16 that release under three times their relaxation energy were off by a median factor of 10, and by up to 10⁵. The other 14 were off by a median factor of about 6,000, and by up to 10¹⁰ or more, nearly all too low, as were all 7 at attractive centres.", "barriers": "Missed. The cross-sections' own had a value for only 11, which missed by 0.02 eV on average, or as much as their size. Of the 16 classical barriers on the curves, 8 were under 0.1 eV, and the rest were 0.12 to 2.3 eV. So a high barrier or a small cross-section here doesn't show that the real capture is slow."}, "known_error": "A random sample, of 69 levels of 25 defects, was repeated in HSE06 in a cell about twice as large, at one k-point. In gaps over 2 eV the levels moved by 0.3% of the gap on average, the relaxation energies by 1.5% of their mean and the barriers by 5% of theirs. In narrower gaps those were 1.3%, 7% and 27%, the last mostly in a few cases. Cross-sections typically moved under twofold, but at worst by over 10⁵ (in Ge). By the later, fuller set of those repeats, about one in nine distances between the minima, and one in seven Huang–Rhys factors, moved by 10% or more. Searching 26 crossings in all coordinates changed their barriers by about 20% of their mean, and lowered 5 by over 0.1 eV. In a small cell, VASP's HSE06 repeated 172 sums of the two relaxation energies to 0.3% of their mean in the wider gaps, and to 0.5% in the narrower. In one more it ended in another electronic state, and was 55% higher. A barrier that rests on an extended curve is rough. Searching 61 defects again, with three times the random moves, found a lower state at 7 of their 183 stable charges (4%).", "definitions": "Q is the mass-weighted distance along the straight line from the higher charge's minimum (x = 0) to the lower's (x = 1). A charge's relaxation energy is its energy at the other's structure above its own minimum. Its phonon energy is from the cell's curvature along Q about that minimum, and its Huang–Rhys factor counts the phonons in its relaxation. A barrier on the curves is the least classical energy at which the two states meet, with the carrier at its band's edge. Tunnelling or a crossing off the line can make a real activation energy far lower, and a repulsive centre's field adds to it. Marcus's is (released − λ)²/4λ, for the mean relaxation energy λ, where the two are within twofold. A capture is inverted if it releases more than the final charge's relaxation energy. Light's energies are vertical ones, between the level and that band's edge. They're given where they lie in the gap and both charges keep the carrier on the defect, and don't show that it glows. A width is at half height, for a Gaussian. It takes one vibration along the line for all those in the cell, and so is narrower than they would give wherever soft and stiff ones both take part. A cross-section is for direct capture by many phonons alone, into one final structure, and is the coefficient over √(3kT/m), with the density-of-states mass. It leaves out capture through excited or hydrogen-like states, other vibrations, Auger capture and light, so a real one can be far larger. The carrier is taken to be in its band, though many oxides trap holes by themselves. A host's atom between the sites, with an empty site beside it, has sometimes just swung aside by about 1 Å, with its bonds whole. A small v is a vacancy.", "notes_with_values_in_HSE06_unless_they_name_another_method": ["Some of these results are doubtful; see the notes after them."], "band_gap_eV": {"HSE06": 0.79, "DD-r²SCAN": 0.7, "HISS": 1.06, "r²SCAN": 0.45}, "level_above_valence_band_eV": {"HSE06": 0.37, "DD-r²SCAN": 0.35, "HISS": 0.5}, "distance_between_the_minima_u½Å": {"HSE06": 2.34, "DD-r²SCAN": 1.13, "HISS": 2.66}, "longest_move_of_an_atom_Å": {"HSE06": 0.11, "DD-r²SCAN": 0.05, "HISS": 0.12}, "states": [{"charge": -1, "net_spin_μB": 0, "structure_in_HSE06": "One Ga lies on a 4-fold site of Ge, with 3 Ge at 2.43 to 2.44 Å. A 4-fold site of Ge is empty, 2.57 Å from the Ga.", "relaxation_energy_eV": {"HSE06": 0.03, "DD-r²SCAN": 0.02, "HISS": 0.07}, "phonon_energy_meV": {"HSE06": 7, "DD-r²SCAN": 12, "HISS": 10}, "Huang_Rhys_factor": {"HSE06": 4.3, "DD-r²SCAN": 1.7, "HISS": 6.8}}, {"charge": -2, "net_spin_μB": 1, "structure_in_HSE06": "One Ga lies on a 4-fold site of Ge, with 3 Ge at 2.44 Å. A 4-fold site of Ge is empty, 2.51 Å from the Ga.", "relaxation_energy_eV": {"HSE06": 0.05, "DD-r²SCAN": 0.02, "HISS": 0.1}, "phonon_energy_meV": {"HSE06": 8, "DD-r²SCAN": 12, "HISS": 11}, "Huang_Rhys_factor": {"HSE06": 6.9, "DD-r²SCAN": 1.8, "HISS": 8.8}}], "electron_capture": {"reaction": "Ga_Ge–v_Ge(-1) + e⁻ → Ga_Ge–v_Ge(-2)", "centre": "repulsive", "energy_released_eV": {"HSE06": 0.42, "DD-r²SCAN": 0.36, "HISS": 0.57}, "barrier_rests_on_an_extended_curve_in": "HSE06", "barrier_on_the_curves_eV": {"HSE06": "0.3 to 0.6, by where the extension begins", "DD-r²SCAN": 0.56, "HISS": 0.44}, "Marcus's_barrier_eV": {"HSE06": 0.85, "DD-r²SCAN": 1.3, "HISS": 0.73}, "emitted_light_eV": {"HSE06": 0.37, "DD-r²SCAN": 0.33, "HISS": 0.47}, "its_width_at_0_K_eV": {"HSE06": 0.06, "DD-r²SCAN": 0.04, "HISS": 0.08}, "absorbed_light_that_frees_the_carrier_eV": {"HSE06": 0.45, "DD-r²SCAN": 0.38, "HISS": 0.63}, "direct_multiphonon_cross_section_at_300_K_cm²": {"DD-r²SCAN": 2.3e-23, "HISS": 3.9e-22}, "its_range_among_the_hybrids_in_decades": 1.2, "in_HSE06": {"coupling_eV_per_u½Å": 0.0043, "coupling_taken_at": "Ga_Ge–v_Ge(-2)", "Sommerfeld_factor_at_300_K": 0.17}}, "hole_capture": {"reaction": "Ga_Ge–v_Ge(-2) + h⁺ → Ga_Ge–v_Ge(-1)", "centre": "attractive", "energy_released_eV": {"HSE06": 0.37, "DD-r²SCAN": 0.35, "HISS": 0.5}, "barrier_rests_on_an_extended_curve_in": "DD-r²SCAN", "barrier_on_the_curves_eV": {"HSE06": "not found, as the level stops moving", "DD-r²SCAN": "1.5 to over 2.5, by where the extension begins", "HISS": "not found, as the level stops moving"}, "Marcus's_barrier_eV": {"HSE06": 0.65, "DD-r²SCAN": 1.24, "HISS": 0.52}, "emitted_light_eV": {"HSE06": 0.34, "DD-r²SCAN": 0.33, "HISS": 0.43}, "its_width_at_0_K_eV": {"HSE06": 0.03, "DD-r²SCAN": 0.03, "HISS": 0.05}, "absorbed_light_that_frees_the_carrier_eV": {"HSE06": 0.42, "DD-r²SCAN": 0.37, "HISS": 0.59}, "no_cross_section": "The curves give none."}, "agreement_between_methods": {"the_level_lies": {"in the gap's lower half": "HSE06, DD-r²SCAN and HISS"}, "the_electron's_capture_is": {"inverted": "HSE06, DD-r²SCAN and HISS"}, "the_hole's_capture_is": {"inverted": "HSE06, DD-r²SCAN and HISS"}, "range_of_λ_among_the_hybrids_as_percent_of_its_mean": 124}, "atoms_in_HSE06": {"orbital_that_takes_the_carrier": "By Löwdin's projections at x = 0.5 and one k-point, which can make like atoms differ, it has 18% on Ge3 (mostly p) and 7% on Ge1 (mostly p), and 28% on the half of the atoms that is furthest from the defect.", "bonds_and_near_distances_that_change_most_Å_from_-1_to_-2": ["Ge2–Ga1 3.816 → 3.700", "Ge3–Ga1 3.817 → 3.701", "Ge3–Ge2 3.151 → 3.239", "Ge7–Ge2 2.563 → 2.527", "Ge8–Ge3 2.563 → 2.527", "Ge9–Ge7 2.506 → 2.475", "Ge8–Ge10 2.506 → 2.475", "Ge9–Ge11 2.483 → 2.465", "Ge10–Ge12 2.483 → 2.465"], "shortest_distances_between_a_vacancy's_neighbours_Å": ["Ge–Ge 3.15 → 3.24 (4.00 in the perfect crystal)", "Ge–Ge 3.40 → 3.34 (4.00 in the perfect crystal)", "Ge–Ge 3.40 → 3.34 (4.00 in the perfect crystal)", "Ge–Ga 3.69 → 3.62 (4.00 in the perfect crystal)", "Ge–Ga 3.82 → 3.70 (4.00 in the perfect crystal)", "Ge–Ga 3.82 → 3.70 (4.00 in the perfect crystal)"], "columns": "atom | place at x = 0, in Å from the defect's middle | move to x = 1, in Å | moments at x = 0 and 1, in μB", "nearest_atoms": ["Ga1 | 0.74 0.74 0.75 | -0.03 -0.03 -0.04 | 0.00 0.01", "Ge1 | -1.86 -1.86 0.48 | 0.01 0.01 -0.01 | 0.00 0.04", "Ge2 | -1.82 0.40 -2.06 | -0.02 0.04 0.10 | 0.00 0.14", "Ge3 | 0.40 -1.82 -2.06 | 0.04 -0.02 0.10 | 0.00 0.14", "Ge4 | -0.81 2.06 2.08 | -0.01 -0.01 -0.03 | 0.00 0.01", "Ge5 | 2.06 -0.81 2.08 | -0.01 -0.01 -0.03 | 0.00 0.01", "Ge6 | 2.06 2.06 -0.82 | -0.01 -0.01 -0.01 | 0.00 0.00", "Ge7 | -3.42 1.94 -0.78 | -0.05 0.05 -0.03 | 0.00 0.05", "Ge8 | 1.94 -3.42 -0.78 | 0.05 -0.05 -0.03 | 0.00 0.05", "Ge9 | -4.90 3.43 -2.15 | -0.03 0.03 0.00 | 0.00 0.03", "Ge10 | 3.43 -4.90 -2.15 | 0.03 -0.03 0.00 | 0.00 0.03", "Ge11 | -6.35 4.88 -0.76 | -0.02 0.02 0.00 | 0.00 0.01", "Ge12 | 4.88 -6.35 -0.76 | 0.02 -0.02 0.00 | 0.00 0.01"]}, "curves_in_HSE06": {"columns": "x | Q in u½Å | the cell's energy in eV above its own minimum, of Ga_Ge–v_Ge(-1) | of Ga_Ge–v_Ge(-2). Brackets mark a point that the curve leaves out, as one charge's electrons are changing their state there or before it, and a dash one that wasn't obtained.", "points": ["-6.64 | -15.52 | 2.601 | –", "-4.99 | -11.68 | 1.406 | (2.057)", "-3.46 | -8.10 | 0.629 | (1.201)", "-2.03 | -4.74 | 0.193 | 0.539", "0.00 | 0.00 | 0.000 | 0.052", "0.25 | 0.58 | 0.002 | 0.029", "0.50 | 1.17 | 0.008 | 0.012", "0.75 | 1.75 | 0.018 | 0.003", "1.00 | 2.34 | 0.032 | 0.000", "2.70 | 6.32 | 0.208 | 0.105", "4.83 | 11.30 | (0.885) | 0.747", "6.00 | 14.04 | (1.562) | 1.409", "7.51 | 17.57 | – | 2.603"]}, "host_crystal": {"primitive_cell_Å": ["0.0000 2.8289 -2.8289", "-2.8285 -2.8288 0.0000", "0.0000 2.8289 2.8289"], "supercell_matrix": [[3, 6, 3], [3, 0, 3], [3, 0, -3]], "nearest_image_Å": 17, "means_over_directions_in_HSE06": {"optical_permittivity": 15.36, "static_permittivity": 15.4}, "masses_of_one_band_and_valley_in_HSE06": {"electron": {"density_of_states": 0.21, "harmonic_mean": 0.12}, "hole": {"density_of_states": 0.39, "harmonic_mean": 0.077}}}, "notes_on_the_results": {"notes_with_values_in_HSE06_unless_they_name_another_method": ["In the search for starts Ga_Ge–v_Ge(-1) had another spin within 0.1 eV, so its spin is undecided.", "In HSE06 and HISS the level stops moving along the line before it reaches the valence band. An excited state, which an extended curve may follow, or other motions could still take it there, so this doesn't show that holes are captured slowly.", "In HSE06 part of the carrier's orbital lies far from the defect's middle, so its values may depend on the cell's size.", "In DD-r²SCAN the range of the hole's barrier includes an extension from a point at which two orbitals seem to mix, which tends to be too high.", "In DD-r²SCAN the carrier's orbital reaches across much of the cell, so its values may depend on the cell's size.", "In r²SCAN a carrier spread over the cell on relaxing, so there are no values."]}, "run_times": ["HSE06 relaxation and search for lower electronic states in our DFT code, 3 runs (215 atoms): 39 to 52 s each on one H100.", "HSE06 in our DFT code: both charges' relaxations, the points of both curves, and the searches for lower electronic states (215 atoms): 362 s on one H100.", "HSE06 relaxation of the perfect supercell, and band edges in the primitive cell, in our DFT code (216 atoms): 15 s on one H100.", "HSE06 electron–phonon couplings with the band edges in our DFT code (215 atoms): 269 s on one H100.", "DD-r²SCAN in our DFT code: both charges' relaxations, the points of both curves, and the searches for lower electronic states (215 atoms): 734 s on one H100.", "DD-r²SCAN relaxation of the perfect supercell, and band edges in the primitive cell, in our DFT code (216 atoms): 21 s on one H200.", "HISS in our DFT code: both charges' relaxations, the points of both curves, and the searches for lower electronic states (215 atoms): 429 s on one H100.", "HISS relaxation of the perfect supercell, and band edges in the primitive cell, in our DFT code (216 atoms): 36 s on one H200.", "r²SCAN in our DFT code: both charges' relaxations, the points of both curves, and the searches for lower electronic states (215 atoms): 4,017 s on 32 vCPUs (Intel Xeon).", "r²SCAN relaxation of the perfect supercell, and band edges in the primitive cell, in our DFT code (216 atoms): 46 s on 32 vCPUs (AMD EPYC)."]}